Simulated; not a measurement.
{"formula": "Y2Ru4IrB4", "space_group": "Fmmm", "property": "Bader charges", "method": {"name": "r²SCAN, with Bader's analysis of the density", "program": "our DFT code", "known_error": "In our tests on over 100 crystals, our DFT code's and VASP's mean charges of an element differed by 0.01 e in the median, and by about 0.3 e at most, in perchlorates, where our DFT code's match a calculation with all the electrons."}, "notes": ["Sites are numbered by element in the order of the structure's list, and are given only where an element's atoms differ by 0.05 e or more.", "A Bader charge is not an oxidation state: in a salt it's usually smaller, and in an alloy it also counts how the atoms share the space.", "Our own script averages the atoms' charges, and gives any maximum of the density on a bond between two like atoms of a non-metal or metalloid to those atoms.", "Electrons between the atoms, as in an electride, count as an atom's unless the density has a maximum there.", "The values leave out spin–orbit coupling."], "structure": {"cell": {"a": 5.492, "b": 9.496, "c": 11.534}, "sites": [["Y", "8i", 0, 0, 0.3599], ["Ru", "8e", 0.25, 0.25, 0], ["Ru", "8f", 0.25, 0.25, 0.25], ["Ir", "4a", 0, 0, 0], ["B", "16m", 0, 0.1651, 0.1316]], "relaxed_in": "r²SCAN", "starting_structure": "a calculated one from the Open Quantum Materials Database"}, "values": {"mean_charges_e": {"Y": 1.78, "Ru": -0.42, "Ir": -0.93, "B": -0.24}, "charges_of_unlike_sites_e": {"Ru1": -0.27, "Ru2": -0.58}, "mean_basin_volumes_Å3": {"Y": 14.5, "Ru": 16.6, "Ir": 19.8, "B": 8.8}}, "ground_state": {"method": "r²SCAN", "program": "our DFT code", "energy_above_hull_meV_per_atom": 13, "magnetic_order": "none"}, "run_times": {"this_property": ["Our DFT code, r²SCAN single point with Bader charges (11 atoms, 9×9×9 k-mesh): 15 s on 16 vCPUs (AMD EPYC)."]}}